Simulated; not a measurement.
{"formula": "Cu2MgIn2S5", "space_group": "Cm", "property": "surface energy and band edges", "of": {"face": "(3 1 2)", "terminations": ["Cu2MgIn2S5, with Cu2MgIn2S5 at 1.96 Å beneath it as cut", "Cu2MgIn2S5, with Cu2MgIn2S5 at 1.96 Å beneath it as cut"]}, "method": {"name": "r²SCAN on a slab, with HSE06 for the band edges that are marked so", "program": "dft", "known_error": "In our tests on ten faces, ionisation energies were on average 0.4 eV off in HSE06 and 0.8 in r²SCAN, and up to 1.1 and 1.7 too low (MgO), and seven faces' affinities 0.3 and 0.4 eV off on average, and up to 0.9 and 1.2; the surface energy is untested."}, "notes": ["The slab's two sides end in the same planes, but their atoms may lie differently, so its energy and stress are their means, and any pair of numbers has one for each.", "The slab is bare and stoichiometric. A learned potential (PET-OMat) chose its cut and starting positions, from which r²SCAN relaxed it, with its middle held. A reconstruction may have been missed.", "The remaining notes are on the crystal's structure and ground state.", "r²SCAN puts Cu's and Ag's filled d levels too high, so such a compound's gap is typically 0.6 to 1.1 eV too narrow, and can close."], "values": {"mean_surface_energy_J_per_m2": 0.56, "ionisation_energy_eV": [5.03, 4.89], "electron_affinity_eV": [4.61, 4.47], "ionisation_energy_hse06_eV": [5.71, 5.55], "electron_affinity_hse06_eV": [4.45, 4.29], "mean_tensile_surface_stress_averaged_over_directions_N_per_m": 0.1, "outer_atoms_move_out_from_slab_middle_A": [{"S": {"least": -0.04, "greatest": 0.31}, "Cu": -0.56, "In": {"least": -0.56, "greatest": -0.43}, "Mg": -0.38}, {"S": {"least": -0.05, "greatest": 0.34}, "Cu": -0.54, "In": {"least": -0.59, "greatest": -0.49}, "Mg": -0.32}]}, "structure": {"cell": {"a": 20.493, "b": 3.955, "c": 5.513, "beta": 105.53}, "sites": [["Cu", "2a", 0, 0, 0], ["Cu", "2a", 0.1956, 0, 0.1993], ["Mg", "2a", 0.4039, 0, 0.4137], ["In", "2a", 0.596, 0, 0.6058], ["In", "2a", 0.7974, 0, 0.8161], ["S", "2a", 0.0983, 0, 0.3319], ["S", "2a", 0.2946, 0, 0.5332], ["S", "2a", 0.4984, 0, 0.7833], ["S", "2a", 0.6975, 0, 0.9841], ["S", "2a", 0.904, 0, 0.1547]], "relaxed_in": "r²SCAN", "starting_structure": "a calculated one, made by putting other elements into a structure from the Materials Project or the Crystallography Open Database and relaxing it with the learned potential PET-OMat", "slab": {"atoms": 90, "thickness_A": 17.7, "surface_cell": {"a": 9.64, "b": 11.84, "gamma": 73.8}}}, "ground_state": {"method": "r²SCAN", "program": "dft", "energy_above_hull_meV_per_atom": 23, "magnetic_order": "none"}, "notes_on_the_results": {"notes": ["The cut breaks 3.6 Cu–S (2.31 to 2.35 Å), 3.6 In–S (2.46 to 2.52 Å) and 1.8 Mg–S (2.41 to 2.44 Å) bonds per nm², for the two new faces together."]}, "run_times": {"this_property": ["The learned potential PET-OMat, first guess at the structure, which DFT may not use (10 atoms): 9 s on 4 vCPUs (Intel Xeon).", "The learned potential PET-OMat, screening and relaxations of candidate slabs, 5 runs (at most 128 atoms): from 34 s (1 face) to 6.3 min (15 faces) on 16 vCPUs, summing to 11 min.", "r²SCAN single point, 26 runs: from 10 s (20 atoms, 84 k-points) to 5.5 min (80 atoms, 42 k-points, cell with vacuum) on 16 vCPUs, summing to 50 min.", "r²SCAN single point, 2 runs (10 atoms, 192 k-points): 22 to 30 s each on 4 vCPUs (AMD EPYC).", "r²SCAN single point, 2 runs: 42 s (10 atoms, 162 k-points) and 2.1 min (60 atoms, 9 k-points, cell with vacuum) on 4 vCPUs.", "r²SCAN single point, 2 runs: 12 s (20 atoms, 84 k-points) and 43 s (10 atoms, 980 k-points) on 16 vCPUs (AMD EPYC).", "r²SCAN relaxation in a fixed cell (60 atoms, 6 k-points, cell with vacuum, 5 steps): 60 s on 16 vCPUs (AMD EPYC).", "r²SCAN relaxation in a fixed cell, 4 runs (cell with vacuum): from 85 s (60 atoms, 20 k-points, 5 steps) to 3.9 min (80 atoms, 20 k-points, 8 steps) on 16 vCPUs, summing to 9.8 min.", "r²SCAN single point with band energies, 2 runs (cell with vacuum): 2.0 min (90 atoms, 9 k-points, bands at 14 k-points) and 5.0 min (80 atoms, 42 k-points, bands at 17 k-points) on 16 vCPUs (AMD EPYC).", "r²SCAN single point with band energies, 2 runs (10 atoms, 100 k-points, bands at 1 k-point): 11 to 16 s each on 4 vCPUs.", "HSE06 single point, 3 runs: from 26 s (10 atoms, 100 k-points) to 5.5 min (60 atoms, 4 k-points, cell with vacuum) on 16 vCPUs, summing to 10 min.", "Together these used 24 vCPU-hours.", "These runs were for 8 cuts of its faces together."]}}